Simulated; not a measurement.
{"formula": "MnTaWO6", "space_group": "P4_2nm", "property": "altermagnetism and spin splitting", "method": {"name": "r²SCAN+U (U = 1.7 eV on Mn and 3 eV on W)", "program": "dft", "known_error": "Its classing of a given order agreed with a second analysis for all 137 antiferromagnets in our tests, so it is as sure as the calculated order and structure."}, "notes": ["The values leave out spin–orbit coupling.", "The remaining notes are on the crystal's structure and ground state.", "The gap in r²SCAN+U may be too narrow, but a U on Mo or W can also open a gap in a crystal that is really a metal.", "The magnetic orders were compared without spin–orbit coupling, which is strong on W, and can change which is lowest.", "r²SCAN+U can choose the wrong magnetic order, or give one to a crystal that really has none."], "caution": "The crystal's structure or ground state is in some doubt; see the notes after the results.", "structure": {"cell": {"a": 4.717, "c": 9.438}, "sites": [["Mn", "2a", 0, 0, 0], ["Ta", "2a", 0, 0, 0.3395], ["W", "2a", 0, 0, 0.6681], ["O", "4c", 0.1873, 0.1873, 0.5009], ["O", "4c", 0.2081, 0.2081, 0.8233], ["O", "4c", 0.2141, 0.2141, 0.1831]], "relaxed_in": "r²SCAN+U (U = 1.7 eV on Mn and 3 eV on W)", "starting_structure": "a calculated one from the Alexandria database"}, "values": {"is_altermagnet": false, "largest_spin_moment_within_a_sphere_μB": 4.13, "best_other_order_less_best_altermagnet_meV_per_magnetic_atom": -17}, "ground_state": {"method": "r²SCAN+U", "program": "dft", "energy_above_hull_meV_per_atom": 28, "magnetic_order": "antiferromagnetic"}, "notes_on_the_results": {"notes": ["In the calculated order, spins are opposed in all of the Mn–W pairs at 3.13 Å and in half at 3.69 Å. The real crystal's pattern can be another.", "It isn't an altermagnet, since a translation takes one spin's atoms to the other's, which makes the two spins' bands the same at every k-point. Of the orders that were searched, the best altermagnet lies 17 meV per Mn or W atom higher. That compares the best order of each sort on the structure and k-points of the search's rougher runs, and so leaves out what each gains by relaxing.", "The remaining notes are on the crystal's structure and ground state.", "The ground state's band edges weren't searched for again with spin–orbit coupling, so its gap with that may be too wide."]}}